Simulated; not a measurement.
{"formula": "Y2BrCl2", "space_group": "C2/m", "property": "relaxed structure and formation energy", "method": {"name": "r²SCAN+rVV10", "program": "dft"}, "notes": ["A learned potential took the relaxation's first steps, and DFT finished it. No distortion of lower symmetry was looked for, except any that an order of spins or orbitals brings, so the crystal may be unstable against one.", "The hull is built from a list of measured and predicted phases of these elements, in the same method. Most of those were relaxed by a learned potential and then loosely by DFT, which in a few left the potential's cell as it was.", "In our tests the cohesive energies of 22 transition metals missed by 0.4 eV per atom on average, and a compound carries its elements' errors in proportion.", "A label such as Y1 counts that element's sites, in the structure's order.", "The formation energy is relative to hcp Y (ferromagnetic in r²SCAN+rVV10, unlike the real metal; the moments lower that metal by about 40 meV per Y atom), solid Br₂ and Cl₂ molecules.", "Our list of phases has no other structure of this formula, so none was compared."], "caution": "Some of these results are doubtful; see the notes after them.", "structure": {"cell": {"a": 15.039, "b": 3.864, "c": 10.283, "beta": 117.23}, "sites": [["Y", "4i", 0.0904, 0, 0.4511], ["Y", "4i", 0.3653, 0, 0.2136], ["Br", "4i", 0.1497, 0, 0.0134], ["Cl", "4i", 0.2713, 0, 0.3853], ["Cl", "4i", 0.4469, 0, 0.7563]], "relaxed_in": "r²SCAN+rVV10", "before_relaxation": {"source": "a calculated one from the Open Quantum Materials Database", "space_group": "C2/m", "cell": {"a": 15.985, "b": 3.867, "c": 10.532, "beta": 119.35}, "sites": [["Y", "4i", 0.0839, 0, 0.4525], ["Y", "4i", 0.3649, 0, 0.2154], ["Br", "4i", 0.1556, 0, 0.013], ["Cl", "4i", 0.2803, 0, 0.3872], ["Cl", "4i", 0.4558, 0, 0.7545]]}}, "values": {"formation_energy_eV_per_atom": -2.092, "energy_above_hull_meV_per_atom": 0, "cohesive_energy_eV_per_atom": 4.65, "band_gap_eV": 0.83, "gap_is_direct": false, "least_direct_gap_eV": 0.97, "density_g_per_cm3": 4.11, "volume_Å3_per_atom": 26.57, "magnetic_order": "none", "dimensions_of_bonding": 3, "is_polar": false, "nearest_neighbours_Å": {"Y–Cl": 2.7, "Y–Br": 2.94}, "neighbours": {"Y1": "5 Cl (2 at 2.74, 2 at 2.77 and 1 at 3.09 Å) and 5 Y (1 at 3.30, 2 at 3.69 and 2 at 3.74 Å)", "Y2": "2 Cl at 2.70 and 2.72 Å, 3 Br (1 at 2.94 and 2 at 2.96 Å) and 4 Y (2 at 3.69 and 2 at 3.74 Å)", "Br": "3 Y (1 at 2.94 and 2 at 2.96 Å)", "Cl1": "4 Y (1 at 2.72, 2 at 2.77 and 1 at 3.09 Å)", "Cl2": "3 Y (1 at 2.70 and 2 at 2.74 Å)"}, "lowest_mixture_of_other_formulas": [{"formula": "Y2Cl3", "space_group": "C2/m", "share_of_atoms": 0.5, "formation_energy_eV_per_atom": -2.239, "structure_is_from": "the Materials Project"}, {"formula": "Y2Br2Cl", "space_group": "C2/m", "share_of_atoms": 0.5, "formation_energy_eV_per_atom": -1.931, "structure_is_from": "OQMD"}], "energy_above_that_mixture_meV_per_atom": -6}, "notes_on_the_results": {"notes": ["Through its 5 Cl, Y1 shares edges with 4 Y, and corners with 5 Y (Y–Cl–Y 85 to 156°). Through its 3 Br and 2 Cl, Y2 shares edges with 2 Y, and corners with 7 Y (Y–Cl/Br–Y 82 to 156°).", "The crystal's strongest bonds, judged by their lengths, formed layers before its relaxation, and now form a three-dimensional network. A bond that joins them, Y–Cl, has shortened from 3.53 to 3.09 Å.", "The relaxed crystal is itself among the listed phases, one from OQMD.", "No moments survive from a start with parallel spins.", "The band gap is indirect, from a point near k = (0, 0.3, 0.5) to a point near k = (1, 0.43, 0). The least direct gap lies at a point near k = (0, 0.35, 0). Here k is in the reciprocal axes of the conventional cell.", "At its size, the gap in r²SCAN+rVV10 is typically 20 to 40% too narrow, by our tests, and can be under half the real one."], "on_the_method": {"known_error": "On compounds with a large volume per atom in our tests, it missed measured formation enthalpies by 0.06 eV per atom and volumes by 1.7% on average. Its competing phases and elements may have used any of our builds. Put on one zero, their energies agreed within 0.13 meV per atom in nine of ten, but about one magnetic run in fifty ended in another state."}}, "run_times": {"relaxation_and_ground_state": ["The learned potential PET-MAD, first guess at the structure, which DFT may not use (10 atoms): 13 s on 4 vCPUs (AMD EPYC).", "r²SCAN+rVV10 single point (10 atoms, 36 k-points, spin-polarised): 20 s on 4 vCPUs (Intel Xeon).", "r²SCAN+rVV10 single point (10 atoms, 160 k-points): 8 s on 16 vCPUs (Intel Xeon).", "r²SCAN+rVV10 relaxation (10 atoms, 81 k-points, 7 steps): 8 s on 16 vCPUs (AMD EPYC).", "r²SCAN+rVV10 single point with band energies, 2 runs (10 atoms, 96 k-points): 8 s (bands at 142 k-points) and 8 s (bands at 27 k-points) on 16 vCPUs (Intel Xeon).", "Together these used 11 vCPU-minutes."]}}